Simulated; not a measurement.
{"formula": "Sr2PdAl4Si3", "space_group": "P-4m2", "property": "orbital make-up of the electronic states", "method": {"name": "r²SCAN, with Löwdin's projections of the states", "program": "our DFT code", "known_error": "In our tests on 61 crystals, our DFT code and VASP agreed within 0.05 eV on a centre and 1 point on a share nine times in ten, but another choice of orbitals often changes a share by 10 to 60% of itself, and typically moves a centre by 0.1 eV, or by 0.3 for an early metal's d and 0.7 for a metal's p."}, "notes": ["Our DFT code projects the states on free atoms' orbitals, made orthogonal by Löwdin's method, and our own script averages over energy, so counts and shares are approximate.", "A shell's centre is the mean energy of the middle 80% of its filled states, over all its element's atoms, and its marks are the means around their 10% and 90% points. Its count includes its share of the bonds, so a formally empty shell has one too.", "Energies are from the Fermi level, and states are counted down to −12 eV, or −17 for Al 3p and Si 3p. A shell may have gaps between its marks, so its centre is a mean and needn't be a level. Weight in a distant band can pull a mark far out, and the centre too.", "Densities of states are of both spins, and are converged to about 5%, except beside narrow peaks and in dips. Those at the Fermi level are averaged over about 0.1 eV, so beside a steep edge they take in its tail.", "The rest of the states lies in shells that aren't named, such as most elements' outer s, or in no orbital, as between the atoms. Most metals' empty p shells aren't projected on, so their neighbours' counts and shares take in part of that weight.", "The empty d shell of Sr is projected on for the shares, and not for the counts.", "The d shell of Sr is wide enough to take in part of the neighbours' states, so its weight at the Fermi level can be too high."], "values": {"filled_shells": {"Pd 4d": {"electrons_per_atom": 9.4, "centre_eV": -3.66, "lower_mark_eV": -5.0, "upper_mark_eV": -2.2}, "Al 3p": {"electrons_per_atom": 2.2, "centre_eV": -4.11, "lower_mark_eV": -9.4, "upper_mark_eV": -0.7}, "Si 3p": {"electrons_per_atom": 3.2, "centre_eV": -3.76, "lower_mark_eV": -6.6, "upper_mark_eV": -1.5}}, "states_at_the_fermi_level_per_eV_per_atom": 0.22, "mean_states_per_eV_per_atom_in_ranges_from_the_fermi_level": {"−1.5 to 0 eV": 0.29, "−0.3 to 0 eV": 0.28, "0 to 0.3 eV": 0.16, "0 to 1.5 eV": 0.43}, "shares_at_the_fermi_level_percent": {"Al 3p": 32, "Sr 4d": 25, "Si 3p": 12, "Pd 4d": 5, "the rest": 26}, "states_at_the_fermi_level_per_eV_per_atom_of_its_element": {"Sr 4d": 0.27, "Pd 4d": 0.11, "Al 3p": 0.17, "Si 3p": 0.086}}, "structure": {"cell": {"a": 4.382, "c": 10.451}, "sites": [["Sr", "2g", 0, 0.5, 0.2439], ["Pd", "1a", 0, 0, 0], ["Al", "1c", 0.5, 0.5, 0.5], ["Al", "1d", 0, 0, 0.5], ["Al", "2g", 0, 0.5, 0.8781], ["Si", "1b", 0.5, 0.5, 0], ["Si", "2g", 0, 0.5, 0.6291]], "relaxed_in": "r²SCAN", "starting_structure": "a calculated one from the Alexandria database"}, "ground_state": {"method": "r²SCAN", "program": "our DFT code", "energy_above_hull_meV_per_atom": 95, "magnetic_order": "none"}, "notes_on_the_results": {"notes": ["Within 1.5 eV of the Fermi level the density of states, per eV and atom and averaged over about 0.1 eV, is highest (0.66) at +0.55 eV. It stays above half of that from +0.38 to +0.83 eV. Within 1.5 eV of the Fermi level it is lowest (0.15) at +0.15 eV."]}, "run_times": {"this_property": ["Our DFT code, r²SCAN single point with density of states, 2 runs (10 atoms, 256 k-points, 1,575-point k-mesh for the density of states): 19 s each on 16 vCPUs (AMD EPYC).", "Of these, the runs added for the analysis of the shells (methods run: r²SCAN) used 5.1 vCPU-minutes.", "Of these, the runs added for the analysis of the Fermi level (methods run: r²SCAN) used 5.1 vCPU-minutes.", "A calculation may also rest on runs that weren't added for it."]}}